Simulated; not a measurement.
{"formula": "SrMgGaAl2", "space_group": "Imm2", "property": "orbital make-up of the electronic states", "method": {"name": "r²SCAN, with Löwdin's projections of the states", "program": "our DFT code", "known_error": "In our tests on 61 crystals, our DFT code and VASP agreed within 0.05 eV on a centre and 1 point on a share nine times in ten, but another choice of orbitals often changes a share by 10 to 60% of itself, and typically moves a centre by 0.1 eV, or by 0.3 for an early metal's d and 0.7 for a metal's p."}, "notes": ["Our DFT code projects the states on free atoms' orbitals, made orthogonal by Löwdin's method, and our own script averages over energy, so counts and shares are approximate.", "A shell's centre is the mean energy of the middle 80% of its filled states, over all its element's atoms, and its marks are the means around their 10% and 90% points. Its count includes its share of the bonds, so a formally empty shell has one too.", "Energies are from the Fermi level, and states are counted down to −17 eV. A shell may have gaps between its marks, so its centre is a mean and needn't be a level. Weight in a distant band can pull a mark far out, and the centre too.", "Densities of states are of both spins, and are converged to about 5%, except beside narrow peaks and in dips. Those at the Fermi level are averaged over about 0.1 eV, so beside a steep edge they take in its tail.", "The rest of the states lies in shells that aren't named, such as most elements' outer s, or in no orbital, as between the atoms. Most metals' empty p shells aren't projected on, so their neighbours' counts and shares take in part of that weight.", "The empty d shell of Sr is projected on for the shares, and not for the counts.", "The d shell of Sr is wide enough to take in part of the neighbours' states, so its weight at the Fermi level can be too high."], "values": {"filled_shells": {"Ga 4s": {"electrons_per_atom": 1.3, "centre_eV": -6.68, "lower_mark_eV": -8.4, "upper_mark_eV": -2.8}, "Ga 4p": {"electrons_per_atom": 2.9, "centre_eV": -2.31, "lower_mark_eV": -5.5, "upper_mark_eV": -0.6}, "Al 3p": {"electrons_per_atom": 2.6, "centre_eV": -2.61, "lower_mark_eV": -6.5, "upper_mark_eV": -0.7}}, "states_at_the_fermi_level_per_eV_per_atom": 0.24, "mean_states_per_eV_per_atom_in_ranges_from_the_fermi_level": {"−1.5 to 0 eV": 0.44, "−0.3 to 0 eV": 0.24, "0 to 0.3 eV": 0.26, "0 to 1.5 eV": 0.34}, "shares_at_the_fermi_level_percent": {"Al 3p": 36, "Sr 4d": 26, "Ga 4p": 25, "Ga 4s": 1, "the rest": 12}, "states_at_the_fermi_level_per_eV_per_atom_of_its_element": {"Sr 4d": 0.32, "Ga 4s": 0.018, "Ga 4p": 0.3, "Al 3p": 0.22}}, "structure": {"cell": {"a": 4.419, "b": 4.446, "c": 11.615}, "sites": [["Sr", "2a", 0, 0, 0], ["Mg", "2b", 0, 0.5, 0.2564], ["Ga", "2a", 0, 0, 0.391], ["Al", "2a", 0, 0, 0.6116], ["Al", "2b", 0, 0.5, 0.7538]], "relaxed_in": "r²SCAN", "starting_structure": "a calculated one from the Alexandria database"}, "ground_state": {"method": "r²SCAN", "program": "our DFT code", "energy_above_hull_meV_per_atom": 0, "magnetic_order": "none"}, "notes_on_the_results": {"notes": ["Within 1.5 eV of the Fermi level the density of states, per eV and atom and averaged over about 0.1 eV, is highest (0.74) at −1.30 eV. It stays above half of that from −2.23 to −0.63 eV, which reaches beyond those 1.5 eV. Within 1.5 eV of the Fermi level it is lowest (0.22) at +0.35 eV."]}, "run_times": {"this_property": ["Our DFT code, r²SCAN single point with density of states, 2 runs (5 atoms, 9×9×9 k-mesh, 16×16×16 k-mesh for the density of states): 21 to 24 s each on 16 vCPUs (AMD EPYC).", "Of these, the runs added for the analysis of the shells (methods run: r²SCAN) used 5.6 vCPU-minutes.", "Of these, the runs added for the analysis of the Fermi level (methods run: r²SCAN) used 6.4 vCPU-minutes.", "A calculation may also rest on runs that weren't added for it."]}}